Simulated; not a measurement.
{"formula": "Mg3Pd2Ag2", "space_group": "C2/m", "property": "relaxed structure and formation energy", "method": {"name": "r²SCAN", "program": "dft", "known_error": "On alloys and other crystals with few anions or none in our tests, it missed measured formation enthalpies by 0.05 eV per atom and volumes by 1.5% on average. Its competing phases and elements may have used any of our builds. Put on one zero, their energies agreed within 0.13 meV per atom in nine of ten, but about one magnetic run in fifty ended in another state."}, "notes": ["The hull is built from a list of measured and predicted phases of these elements, in the same method. Most of those were relaxed by a learned potential and then loosely by DFT, which in a few left the potential's cell as it was.", "In our tests the cohesive energies of 22 transition metals missed by 0.4 eV per atom on average, and a compound carries its elements' errors in proportion.", "The states at the Fermi level are averaged over about 0.1 eV.", "A label such as Mg1 counts that element's sites, in the structure's order.", "The formation energy is relative to hcp Mg, fcc Pd (ferromagnetic in r²SCAN, unlike the real metal; the moments lower that metal by about 10 meV per Pd atom) and fcc Ag.", "Our list of phases has no other structure of this formula, so none was compared."], "values": {"formation_energy_eV_per_atom": -0.443, "energy_above_hull_meV_per_atom": 35, "cohesive_energy_eV_per_atom": 3.17, "band_gap_eV": 0.0, "states_at_fermi_level_per_eV_per_atom": 0.27, "unenhanced_sommerfeld_coefficient_mJ_per_K2_per_mol_of_atoms": 0.64, "density_g_per_cm3": 7.16, "volume_Å3_per_atom": 16.63, "magnetic_order": "none", "dimensions_of_bonding": 3, "is_polar": false, "nearest_neighbours_Å": {"Mg–Pd": 2.71, "Mg–Ag": 2.77}, "neighbours": {"Mg1": "6 Pd (4 at 2.75 and 2 at 2.78 Å), 2 Ag at 2.83 Å and 6 Mg (4 at 3.09 and 2 at 3.24 Å)", "Mg2": "4 Pd (3 at 2.71 and 1 at 2.75 Å), 5 Ag (1 at 2.77, 2 at 2.82 and 2 at 3.24 Å) and 4 Mg (2 at 3.09, 1 at 3.13 and 1 at 3.24 Å)", "Pd": "7 Mg (3 at 2.71, 3 at 2.75 and 1 at 2.78 Å), 3 Ag (1 at 2.90 and 2 at 3.14 Å) and 2 Pd at 3.15 Å", "Ag": "6 Mg (4 at 2.77 to 2.83 and 2 at 3.24 Å), 3 Ag (1 at 2.78 and 2 at 2.79 Å) and 3 Pd (1 at 2.90 and 2 at 3.14 Å)"}, "lowest_mixture_of_other_formulas": [{"formula": "Mg5Pd4Ag", "space_group": "P4/mmm", "share_of_atoms": 0.714, "formation_energy_eV_per_atom": -0.617, "structure_is_from": "Alexandria"}, {"formula": "MgAg3", "space_group": "Cmcm", "share_of_atoms": 0.286, "formation_energy_eV_per_atom": -0.13, "structure_is_by_analogy": true}], "energy_above_that_mixture_meV_per_atom": 35}, "structure": {"cell": {"a": 7.96, "b": 4.394, "c": 7.035, "beta": 108.95}, "sites": [["Mg", "2a", 0, 0, 0], ["Mg", "4i", 0.4178, 0, 0.2656], ["Pd", "4i", 0.2887, 0, 0.8593], ["Ag", "4i", 0.1409, 0, 0.4241]], "relaxed_in": "r²SCAN", "before_relaxation": {"source": "a calculated one from the Alexandria database", "space_group": "C2/m", "cell": {"a": 8.148, "b": 4.384, "c": 7.045, "beta": 107.9}, "sites": [["Mg", "2a", 0, 0, 0], ["Mg", "4i", 0.416, 0, 0.2663], ["Pd", "4i", 0.2903, 0, 0.8602], ["Ag", "4i", 0.14, 0, 0.4228]]}}, "notes_on_the_results": {"notes": ["DFT reaches this structure both by itself and after a learned potential has taken the relaxation's first steps. No distortion of lower symmetry was looked for, except any that an order of spins or orbitals brings, so the crystal may be unstable against one.", "No lower state came from starting with parallel spins."]}, "run_times": {"relaxation_and_ground_state": ["The learned potential PET-MAD, first guess at the structure, which DFT may not use (7 atoms): 12 s on 4 vCPUs (AMD EPYC).", "r²SCAN single point, 5 runs (7 atoms): from 9 s (75 k-points, spin-polarised) to 18 s (300 k-points, spin-polarised, light settings) on 4 vCPUs, summing to 65 s.", "r²SCAN single point (7 atoms, 847 k-points): 6 s on 16 vCPUs (AMD EPYC).", "r²SCAN relaxation, 4 runs (7 atoms): from 12 s (847 k-points, 4 steps) to 19 s (384 k-points, 11 steps) on 16 vCPUs (AMD EPYC), summing to 61 s.", "r²SCAN relaxation (7 atoms, 120 k-points, 4 steps): 14 s on 4 vCPUs (AMD EPYC).", "r²SCAN single point with band energies (7 atoms, 405 k-points, bands at 516 k-points): 10 s on 16 vCPUs (AMD EPYC).", "Together these used 27 vCPU-minutes."]}}